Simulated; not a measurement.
{"material": "amorphous SiO₂/largely crystalline HfO₂ with an oxide layer of 50% Gd and 50% Y", "family": "dipole layers between amorphous silica and largely crystalline hafnia", "design": {"dopant": "Y", "codopant": "Gd", "share": 50}, "added_cations_1e14_per_cm2": {"Gd": 3.63, "Y": 3.63}, "method": "Learned potentials made this structure. NEP89 quenched the two films, and PET-MAD relaxed them, and then, with every mass set to 25 u, melted the middle of the stack at 5000 K, held it at 3200 K for 4.5 ps, cooled it to 1400 K in 9 ps and then to 100 K, and relaxed it. r²SCAN in VASP at 420 eV (PAW, Γ point, dipole correction) then relaxed it for up to 12 steps, towards 0.12 eV/Å. Atoms tagged 0 stayed where the potentials put them, and those tagged 2 moved as one body. A threshold shift is the vacuum step of a blank, which is the same stack with a layer of HfO₂, less this stack's. The learned potential is poor for open 4f shells, so it melted Y in place of Gd, and only the DFT relaxation tells the two apart. There Gd is trivalent, with its 4f electrons held in the core, so their levels are left out of the gap. Our DFT code has no PAW file of Eu, Gd or Yb with 4f in the core, so VASP calculated these cells. The undoped ones are our DFT code's.", "check_against_measurements": "This method missed its check: for six elements, differences between mean shifts were 0.32 V off, where 0.25 was allowed and predicting no change gives 0.44. That supports a large change's direction, and not its size. The other quantities are unchecked. Measured with Gd alone, in other stacks: about −0.35 V from a cap of unknown dose, though +0.11 V without the gate's silicon overlayer (Caraveo-Frescas et al., Applied Physics Letters, 2012). Measured with Y alone, in other stacks: −0.14 V for 0.1 nm of its oxide, and −0.22 V for 0.7 nm (Zheng et al., IEEE Transactions on Electron Devices, 2022).", "limits": "There is no silicon channel, gate metal or fixed charge, and the layer was put at the interface by hand. The potentials have no explicit long-range electrostatics. PET-MAD's energies favour large dipoles more than r²SCAN's do, so it probably exaggerates differences between layers. The slab's free faces can set its gap. The melt's height is fixed by an assumed volume for each oxide, which the added thickness mostly repeats.", "note": "This is one small glass. Its step scatters from glass to glass by 0.6 to 1.2 V, depending on the layer, so only the mean of many is a prediction. A state's shares are of its weight inside VASP's PAW spheres, and another division would give other shares.", "zero_of_the_shifts": "The blank only adds HfO₂ to HfO₂, which should shift nothing, yet its vacuum step lies 0.26 ± 0.05 V from that of the stack with no layer, for an unknown cause. So the zero of these shifts is unsure by about that much, and those from the blank were mostly more negative than the measured ones.", "threshold_shift_of_all_cells_V": {"mean": -0.5, "standard_error": 0.072, "cells": 128, "mean_from_the_stack_with_no_layer": -0.236}, "r2SCAN": {"vacuum_step_hafnia_less_silica_eV": -0.228, "slab_gap_eV": 3.806, "highest_filled_state_shares": {"O": 0.89, "Si": 0.0, "Hf": 0.06, "Gd": 0.02, "Y": 0.02}, "lowest_empty_state_shares": {"O": 0.58, "Si": 0.36, "Hf": 0.0, "Gd": 0.01, "Y": 0.05}, "threshold_shift_V": -1.062, "largest_force_left_eV_per_angstrom": 0.217, "dopants": {"Gd": {"effective_coordination_number": 5.17, "oxygen_bond_angstrom": 2.289, "share_of_its_oxygens_on_Si": 0.47, "share_of_its_oxygens_on_Hf": 0.53}, "Y": {"effective_coordination_number": 4.89, "oxygen_bond_angstrom": 2.232, "share_of_its_oxygens_on_Si": 0.5, "share_of_its_oxygens_on_Hf": 0.44}}, "Si_O_Si_bridges": 41, "oxygens_on_one_Si": 13, "O_O_bonds": 0}, "structure_from_the_learned_potentials": {"cell_angstrom": [10.5, 10.5, 29.0], "elements": "O Si O Si O O O Si Si Si Si O O O O O O O Si O O O O O O O O Si Si O O O Si Si Si Si O O O O O Si O Si Si O O Si O O O Si Si Si O O Si O O O O O O O O O O Si Si O O Si O O O Hf Hf O O O O Hf Hf O O Hf O O O Hf Hf O Hf O O O O O O Hf Hf Hf O Hf Hf O O O O O O O O O Hf Hf Hf O O O O Hf Hf O O O Hf O O Hf O Hf Hf O Hf O O O O Hf O O O O Gd O O Y Y O O O O O Gd Gd O Y Y O O O Gd O", "tags": "00011100100010000111001100100010110000110000111000011111110011111011111012211122112222122111112111222211121111111112222122222211112121212212222211111111111111111111", "positions_angstrom": [[5.39, 8.342, 5.72], [2.246, 3.444, 5.803], [2.34, 6.485, 7.787], [3.622, 8.715, 10.963], [9.163, 5.398, 10.454], [5.19, 1.997, 14.547], [1.194, 2.421, 5.086], [0.856, 8.887, 6.302], [7.916, 4.456, 10.005], [4.861, 2.137, 6.418], [2.404, 6.354, 6.158], [0.125, 1.775, 7.411], [9.979, 2.979, 13.728], [1.341, 10.381, 5.864], [5.27, 7.155, 8.035], [6.27, 3.005, 6.43], [5.158, 4.375, 8.278], [3.404, 3.672, 10.051], [2.208, 0.547, 12.57], [4.121, 7.257, 14.889], [3.773, 2.955, 5.511], [7.704, 4.504, 8.314], [2.57, 2.111, 12.154], [6.141, 6.556, 13.319], [3.962, 6.274, 5.79], [1.108, 8.76, 7.899], [2.611, 8.034, 9.916], [6.443, 4.4, 7.283], [5.823, 9.786, 6.333], [7.312, 9.922, 5.744], [9.718, 8.523, 15.236], [1.628, 7.661, 5.563], [4.974, 7.761, 13.599], [6.933, 5.27, 12.64], [0.986, 2.712, 8.391], [5.941, 8.342, 8.891], [6.418, 5.698, 6.291], [5.719, 9.681, 7.962], [2.904, 10.119, 11.389], [2.72, 10.429, 13.969], [4.353, 1.982, 7.969], [0.433, 1.247, 5.907], [5.031, 0.62, 5.86], [8.786, 10.09, 6.297], [9.889, 1.293, 13.656], [5.103, 8.722, 10.226], [3.964, 7.882, 12.325], [1.553, 7.498, 8.801], [9.752, 8.802, 6.034], [9.444, 0.815, 5.445], [1.853, 4.984, 5.468], [2.173, 3.02, 10.866], [0.195, 5.062, 10.142], [5.557, 3.529, 14.77], [7.801, 0.135, 10.536], [4.31, 4.571, 14.905], [9.713, 4.612, 13.998], [5.591, 2.353, 10.239], [0.121, 3.906, 9.038], [8.699, 10.322, 7.912], [7.544, 8.31, 9.182], [6.765, 5.185, 11.015], [6.337, 3.864, 13.28], [0.588, 6.558, 9.644], [1.531, 1.988, 9.74], [2.088, 3.343, 7.402], [1.192, 4.316, 11.234], [7.994, 9.863, 9.24], [4.651, 3.073, 9.18], [8.228, 3.015, 10.614], [0.543, 0.621, 12.687], [5.295, 6.881, 6.433], [6.072, 7.504, 20.248], [7.785, 0.548, 23.91], [7.457, 9.298, 22.097], [4.639, 5.796, 19.794], [7.179, 0.488, 18.384], [0.827, 7.626, 20.179], [10.226, 0.553, 23.859], [4.929, 9.305, 21.901], [5.967, 9.227, 18.35], [2.082, 4.048, 18.48], [1.095, 4.048, 22.386], [2.534, 4.047, 23.912], [4.976, 7.553, 23.859], [8.931, 5.798, 23.486], [8.493, 5.819, 18.156], [7.785, 4.048, 23.914], [2.208, 2.298, 22.098], [9.886, 2.286, 19.781], [7.32, 7.631, 18.55], [3.251, 2.367, 18.307], [7.27, 4.003, 18.453], [6.071, 0.526, 20.206], [2.535, 0.547, 23.912], [8.496, 5.265, 13.122], [8.803, 7.59, 19.978], [0.8, 0.53, 20.224], [7.457, 2.3, 22.098], [3.68, 5.798, 23.487], [3.681, 9.297, 23.485], [6.345, 4.05, 22.387], [1.538, 4.045, 16.483], [9.849, 5.797, 19.811], [9.933, 9.365, 19.702], [2.207, 9.298, 22.097], [3.55, 4.118, 20.017], [3.509, 7.445, 20.016], [3.253, 5.798, 18.002], [0.806, 4.058, 20.174], [0.723, 2.221, 18.259], [6.102, 4.082, 20.19], [8.737, 4.018, 19.932], [5.974, 5.827, 18.229], [4.67, 2.315, 19.8], [1.094, 0.548, 22.386], [8.931, 2.299, 23.487], [10.226, 4.054, 23.856], [10.18, 2.305, 21.902], [0.724, 9.389, 18.097], [7.786, 7.548, 23.911], [1.095, 7.548, 22.384], [8.93, 9.298, 23.486], [2.535, 7.547, 23.91], [10.179, 9.308, 21.9], [10.179, 5.807, 21.9], [4.623, 9.241, 19.829], [2.582, 0.433, 16.533], [8.758, 0.61, 19.828], [2.041, 7.534, 18.476], [2.207, 5.797, 22.097], [2.185, 0.547, 18.512], [6.345, 7.548, 22.386], [3.574, 0.54, 20.014], [6.344, 0.548, 22.385], [7.341, 7.473, 16.359], [7.458, 5.798, 22.1], [10.226, 7.553, 23.856], [3.239, 9.197, 18.309], [3.68, 2.297, 23.488], [4.93, 2.304, 21.903], [4.975, 4.052, 23.858], [4.976, 0.55, 23.858], [4.929, 5.807, 21.902], [5.645, 6.088, 16.1], [6.497, 4.046, 16.027], [9.252, 4.627, 15.574], [1.128, 9.54, 15.623], [10.224, 2.772, 16.373], [10.253, 0.879, 15.209], [5.735, 9.13, 14.065], [6.06, 2.305, 18.331], [0.542, 5.518, 14.017], [8.507, 9.293, 18.121], [9.746, 6.663, 16.363], [2.369, 5.622, 15.23], [1.538, 7.412, 16.346], [7.787, 9.463, 15.136], [6.976, 1.835, 11.751], [6.682, 0.285, 16.39], [8.389, 0.798, 13.356], [8.608, 2.448, 17.924], [4.517, 0.248, 15.458], [0.6, 5.891, 18.263]]}, "structure_after_r2SCAN": {"cell_angstrom": [10.5, 10.5, 29.0], "elements": "O Si O Si O O O Si Si Si Si O O O O O O O Si O O O O O O O O Si Si O O O Si Si Si Si O O O O O Si O Si Si O O Si O O O Si Si Si O O Si O O O O O O O O O O Si Si O O Si O O O Hf Hf O O O O Hf Hf O O Hf O O O Hf Hf O Hf O O O O O O Hf Hf Hf O Hf Hf O O O O O O O O O Hf Hf Hf O O O O Hf Hf O O O Hf O O Hf O Hf Hf O Hf O O O O Hf O O O O Gd O O Y Y O O O O O Gd Gd O Y Y O O O Gd O", "tags": "00011100100010000111001100100010110000110000111000011111110011111011111012211122112222122111112111222211121111111112222122222211112121212212222211111111111111111111", "positions_angstrom": [[5.39, 8.342, 5.72], [2.246, 3.444, 5.803], [2.34, 6.485, 7.787], [3.614, 8.773, 10.877], [9.159, 5.392, 10.432], [5.216, 1.953, 14.13], [1.194, 2.421, 5.086], [0.856, 8.887, 6.302], [7.892, 4.476, 9.98], [4.861, 2.137, 6.418], [2.404, 6.354, 6.158], [0.125, 1.775, 7.411], [9.904, 2.995, 13.404], [1.341, 10.381, 5.864], [5.27, 7.155, 8.035], [6.27, 3.005, 6.43], [5.158, 4.375, 8.278], [3.378, 3.737, 10.0], [2.202, 0.581, 12.384], [4.102, 7.332, 14.743], [3.773, 2.955, 5.511], [7.704, 4.504, 8.314], [2.597, 2.168, 12.121], [6.05, 6.594, 13.144], [3.962, 6.274, 5.79], [1.108, 8.76, 7.899], [2.619, 8.049, 9.864], [6.443, 4.4, 7.283], [5.823, 9.786, 6.333], [7.312, 9.922, 5.744], [9.727, 8.567, 14.937], [1.628, 7.661, 5.563], [4.924, 7.818, 13.437], [6.857, 5.341, 12.448], [0.986, 2.712, 8.391], [5.941, 8.342, 8.891], [6.418, 5.698, 6.291], [5.719, 9.681, 7.962], [2.95, 10.221, 11.189], [2.688, 10.385, 13.742], [4.353, 1.982, 7.969], [0.433, 1.247, 5.907], [5.031, 0.62, 5.86], [8.786, 10.09, 6.297], [9.884, 1.305, 13.376], [5.118, 8.735, 10.216], [3.847, 7.912, 12.228], [1.553, 7.498, 8.801], [9.752, 8.802, 6.034], [9.444, 0.815, 5.445], [1.853, 4.984, 5.468], [2.179, 3.07, 10.841], [0.189, 5.077, 10.13], [5.498, 3.497, 14.46], [7.73, 0.187, 10.497], [4.247, 4.524, 14.565], [9.603, 4.599, 13.776], [5.515, 2.348, 10.247], [0.121, 3.906, 9.038], [8.699, 10.322, 7.912], [7.545, 8.322, 9.174], [6.716, 5.326, 10.828], [6.284, 3.908, 13.013], [0.577, 6.572, 9.638], [1.546, 2.005, 9.737], [2.088, 3.343, 7.402], [1.197, 4.355, 11.22], [7.992, 9.878, 9.243], [4.626, 3.086, 9.172], [8.115, 3.062, 10.67], [0.539, 0.66, 12.39], [5.295, 6.881, 6.433], [6.049, 7.535, 19.87], [7.747, 0.568, 23.521], [7.419, 9.318, 21.707], [4.623, 5.819, 19.432], [7.186, 0.52, 18.06], [0.811, 7.659, 19.805], [10.188, 0.573, 23.47], [4.89, 9.325, 21.511], [5.962, 9.246, 17.97], [2.07, 4.076, 18.152], [1.057, 4.068, 21.996], [2.496, 4.067, 23.523], [4.938, 7.573, 23.469], [8.893, 5.818, 23.096], [8.485, 5.822, 17.822], [7.747, 4.068, 23.525], [2.17, 2.318, 21.708], [9.857, 2.293, 19.437], [7.32, 7.655, 18.2], [3.235, 2.397, 17.972], [7.269, 4.005, 18.13], [6.052, 0.534, 19.834], [2.497, 0.567, 23.522], [8.392, 5.352, 12.978], [8.798, 7.609, 19.6], [0.776, 0.542, 19.862], [7.419, 2.32, 21.709], [3.642, 5.818, 23.097], [3.642, 9.317, 23.096], [6.307, 4.07, 21.998], [1.516, 4.046, 16.163], [9.834, 5.808, 19.442], [9.92, 9.376, 19.339], [2.169, 9.318, 21.708], [3.529, 4.153, 19.653], [3.498, 7.467, 19.624], [3.26, 5.811, 17.616], [0.776, 4.084, 19.814], [0.724, 2.249, 17.953], [6.073, 4.09, 19.828], [8.721, 4.026, 19.582], [6.001, 5.823, 17.925], [4.651, 2.341, 19.436], [1.056, 0.568, 21.997], [8.893, 2.319, 23.098], [10.188, 4.074, 23.466], [10.142, 2.326, 21.512], [0.721, 9.419, 17.75], [7.748, 7.568, 23.522], [1.057, 7.569, 21.994], [8.892, 9.318, 23.097], [2.497, 7.567, 23.52], [10.141, 9.328, 21.511], [10.141, 5.827, 21.511], [4.617, 9.263, 19.445], [2.535, 0.525, 16.229], [8.75, 0.61, 19.481], [2.039, 7.562, 18.124], [2.169, 5.817, 21.708], [2.165, 0.582, 18.196], [6.307, 7.568, 21.996], [3.573, 0.558, 19.646], [6.306, 0.568, 21.996], [7.341, 7.476, 16.028], [7.42, 5.818, 21.71], [10.188, 7.574, 23.467], [3.235, 9.232, 17.929], [3.642, 2.318, 23.098], [4.892, 2.324, 21.514], [4.937, 4.072, 23.469], [4.938, 0.57, 23.468], [4.891, 5.827, 21.513], [5.624, 6.067, 15.82], [6.423, 3.977, 15.726], [9.157, 4.536, 15.345], [1.134, 9.547, 15.349], [10.233, 2.746, 16.082], [10.309, 0.906, 14.907], [5.714, 9.187, 13.803], [6.054, 2.318, 17.994], [0.389, 5.572, 13.838], [8.501, 9.314, 17.755], [9.758, 6.647, 16.01], [2.342, 5.636, 14.936], [1.531, 7.443, 16.034], [7.8, 9.462, 14.871], [6.848, 1.82, 11.791], [6.718, 0.354, 16.075], [8.389, 0.761, 13.158], [8.593, 2.427, 17.612], [4.522, 0.25, 15.256], [0.618, 5.904, 17.928]]}, "run_times": ["melt and quench of 2 cells with the learned potential PET-MAD, 64 runs (164 atoms): 1,919 to 4,267 s each on 4 vCPUs (AMD EPYC, Intel Xeon).", "r²SCAN relaxation in VASP, 128 runs (164 atoms): 941 to 3,904 s each on 16 vCPUs (AMD EPYC, Intel Xeon).", "HSE06 single point in VASP, 4 runs (164 atoms): 1,253 to 2,311 s each on 16 vCPUs (AMD EPYC, Intel Xeon)."]}